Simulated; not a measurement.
{"formula": "Y3Mg3IrZn2", "space_group": "P-62m", "property": "plasma frequency and Fermi velocity", "method": {"name": "r²SCAN", "program": "The DFT code and BoltzTraP2 26.3.1", "known_error": "In our tests on 28 metals, its plasma frequencies missed the measured ones by 13% in the median and were mostly too high, most of all in the magnets Fe and FeSn, at 1.7 and 2.6 times the measured."}, "notes": ["BoltzTraP2 interpolated the bands from 231 irreducible k-points. The sums over the Fermi surface are at 300 K, without spin–orbit coupling. The plasma frequency is Drude's, unscreened. All electrons are taken to have one mean free path λ, which isn't calculated. Correlations that make electrons heavier are left out."], "values": {"plasma_frequency_eV": 3.61, "rms_fermi_velocity_1e5_m_per_s": 3.37, "resistivity_times_mean_free_path_1e-16_ohm_m2": 13.7, "lowest_plasma_frequency_eV": 3.06, "highest_plasma_frequency_eV": 4.5, "resistivity_times_mean_free_path_along_best_axis_1e-16_ohm_m2": 8.76, "resistivity_times_mean_free_path_along_worst_axis_1e-16_ohm_m2": 19.2}, "structure": {"cell": {"a": 7.305, "c": 4.326}, "sites": [["Y", "3f", 0.3993, 0, 0], ["Mg", "3g", 0.7642, 0, 0.5], ["Ir", "1a", 0, 0, 0], ["Zn", "2d", "1/3", "2/3", 0.5]], "relaxed_in": "r²SCAN", "starting_structure": "a calculated one from the Open Quantum Materials Database"}, "ground_state": {"method": "r²SCAN", "program": "dft", "energy_above_hull_meV_per_atom": 43, "magnetic_order": "none"}, "notes_on_the_results": {"notes": ["The plasma frequency is 3.06 eV in the ab plane and 4.50 along c, with a root mean square of 3.61. On their own k-mesh, these sums have 0.98 states per eV and atom at the Fermi level.", "The resistivity times λ is 19.2 × 10⁻¹⁶ Ω m² in the ab plane and 8.76 along c, with a harmonic mean of 13.7."]}, "run_times": {"this_property": ["r²SCAN single point with band energies, 2 runs (9 atoms, 324 k-points): 20 s (bands at 48 k-points) and 27 s (bands at 96 k-points) on 4 vCPUs (AMD EPYC).", "r²SCAN single point with band energies, 3 runs (9 atoms, 324 k-points): from 13 s (bands at 231 k-points) to 19 s (bands at 320 k-points) on 16 vCPUs (AMD EPYC), summing to 46 s.", "BoltzTraP2, band interpolation and Boltzmann transport, 3 runs (9 atoms, 6 bands): from 3 s (48 irreducible k-points) to 4 s (231 irreducible k-points) on 4 vCPUs (Intel Xeon), summing to 10 s.", "Together these used 16 vCPU-minutes."]}}